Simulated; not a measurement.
{"formula": "TiCo3H", "space_group": "Pm-3m", "property": "plasma frequency and Fermi velocity", "method": {"name": "r²SCAN", "program": "The DFT code and BoltzTraP2 26.3.1", "known_error": "In our tests on 28 metals, its plasma frequencies missed the measured ones by 13% in the median and were mostly too high, most of all in the magnets Fe and FeSn, at 1.7 and 2.6 times the measured."}, "notes": ["BoltzTraP2 interpolated the bands from 168 irreducible k-points. The sums over the Fermi surface are at 300 K, without spin–orbit coupling. The plasma frequency is Drude's, unscreened. All electrons are taken to have one mean free path λ, which isn't calculated. Correlations that make electrons heavier are left out.", "These are the figures of the magnetic order that is given, and can change much with that order.", "The remaining notes are on the crystal's structure and ground state.", "r²SCAN can give a metal moments that are too large, or that the real one lacks, and can choose the wrong order.", "r²SCAN puts the magnetic metals Cr, Fe and Co too low in energy beside many of their compounds, so this crystal's energy above the hull may be too high."], "values": {"plasma_frequency_eV": 3.57, "rms_fermi_velocity_1e5_m_per_s": 3.01, "resistivity_times_mean_free_path_1e-16_ohm_m2": 14.0, "spin_polarisation_of_current_percent": -30}, "structure": {"cell": {"a": 3.613}, "sites": [["Ti", "1a", 0, 0, 0], ["Co", "3c", 0, 0.5, 0.5], ["H", "1b", 0.5, 0.5, 0.5]], "relaxed_in": "r²SCAN", "starting_structure": "a calculated one from the Open Quantum Materials Database"}, "ground_state": {"method": "r²SCAN", "program": "dft", "energy_above_hull_meV_per_atom": 93, "magnetic_order": "ferrimagnetic"}, "notes_on_the_results": {"notes": ["The mean plasma frequency is 2.11 eV for the majority spin and 2.88 eV for the minority spin, which add in squares. In these sums the two spins have 0.02 and 0.48 states per eV and atom, with root-mean-square velocities of 8.06 and 2.49 × 10⁵ m/s. With one relaxation time, the current's spin polarisation is 30%, in favour of the minority spin."]}, "run_times": {"this_property": ["r²SCAN single point with band energies, 3 runs (5 atoms, 2,048 k-points, spin-polarised): from 12 s (bands at 70 k-points) to 19 s (bands at 320 k-points) on 4 vCPUs (Intel Xeon), summing to 47 s.", "BoltzTraP2, band interpolation and Boltzmann transport, 2 runs (5 atoms, 13 bands): 12 s (70 irreducible k-points) and 14 s (168 irreducible k-points) on 4 vCPUs (AMD EPYC).", "Together these used 4.9 vCPU-minutes."]}}